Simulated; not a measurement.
{"formula": "Cu3Sb", "space_group": "Pmmn", "property": "Seebeck coefficient against doping and temperature", "of": {"carriers": "holes"}, "method": {"name": "Boltzmann equation at a constant relaxation time, on HSE06's bands with spin–orbit coupling, as our own script fitted them to its levels and r²SCAN's", "program": "The DFT code and BoltzTraP2 26.3.1", "known_error": "In our tests on five undoped semimetals at 300 K, it had the wrong sign in two, and missed the measured coefficients by 8 to 79 μV/K, while it gave another, Fe₂VAl, a false gap of about 1 eV. In later tests with the DFT code on ScAs and WSi₂, whose bands overlap by over 1 eV, it had the right signs, and missed their small coefficients by up to 7 μV/K. Our only test on a doped crystal whose bands overlap by over 0.1 eV in r²SCAN was Cu₃SbSe₄, which is really a semiconductor, and there it missed measured coefficients by up to 370 μV/K."}, "notes": ["Each mass is that of one parabolic band with as many holes and the same conductivity or Seebeck coefficient. Those are of the holes alone, and count the undoped crystal's own among them.", "The values without an axis are for grains of all orientations side by side.", "While one sign of carrier conducts, the coefficient depends on how the relaxation time changes with energy, and not on its length. The second set of values has scattering in proportion to the density of states, which in doped crystals missed measurements by more, nearly always falling short, and sometimes had the wrong sign. Among undoped semimetals it had the measured sign in CoSi, NbP, NbAs, TaAs and ScAs, but on r²SCAN's bands not in Fe₂VAl.", "Doping only moves the Fermi level in the static crystal's bands, which is crude at 10²¹ per cm³. Phonon drag and polarons are left out, and whether the crystal can be so doped or so heated isn't calculated.", "The remaining notes are on the crystal's structure and ground state.", "A real form can lie above another if it is made at high pressure or temperature. DFT can also misrank two forms, as r²SCAN puts rutile above anatase, and hcp Co above bcc."], "caution": "Some of these results are doubtful; see the notes after them.", "structure": {"origin_choice": 2, "cell": {"a": 4.243, "b": 5.447, "c": 5.054}, "sites": [["Cu", "2a", 0.25, 0.25, 0.2171], ["Cu", "4e", 0.25, 0.504, 0.6452], ["Sb", "2b", 0.25, 0.75, 0.1594]], "relaxed_in": "r²SCAN", "starting_structure": "a calculated one from the Materials Project"}, "values": {"seebeck_coefficient_microvolt_per_K": null}, "ground_state": {"method": "r²SCAN", "program": "dft", "energy_above_hull_meV_per_atom": 101, "magnetic_order": "none"}, "notes_on_the_results": {"notes": ["The interpolation misses further points by about 29 meV, which is more than our check allows. So the figures are only a guide, and aren't counted as this crystal's values.", "The bands are r²SCAN's, corrected by a fit to HSE06's own levels at 66 k-points. Near the edges the fit misses a point that is left out of it by about 29 meV, on average.", "The bands have an overlap of 1.27 eV, against an overlap of 1.05 eV in r²SCAN with spin–orbit coupling. A narrow gap or an overlap can change much with the method, and these results with it. HSE06 was made self-consistent on a thin k-mesh, which can widen a narrow gap by about 0.05 eV.", "Within 0.3 eV of their top, the valence bands have maxima at a point near k = (0, 0.25, 0.29) (4 valleys) and at a point near k = (0.06, 0.5, 0.5) (2 valleys, 0.28 eV lower). Here k is in the reciprocal axes of the conventional cell. Valleys with a barrier of under 15 meV between them count as one.", "BoltzTraP2 interpolated the bands from 847 k-points that symmetry leaves distinct, and misses further points in and around the overlap by about 29 meV.", "If the real crystal has a gap, even HSE06 may leave it too narrow or closed, since the structure was relaxed without one, which can move the bonds that set it.", "The undoped crystal's own electrons and holes change the coefficient by 10 μV/K or more up to 10²¹ per cm³ at 300 K, up to 10²¹ at 600 K and up to 10²¹ at 900 K, and the second set's often at heavier doping and lower temperature too. Those values, of which some even have their sign reversed, hang on the overlap, and on giving electrons and holes the same relaxation time.", "The undoped values hang on the overlap, and the coefficient above all on the assumption that electrons and holes have the same relaxation time. At 300, 600 and 900 K the two sets disagree even in its sign, so the bands alone don't settle it.", "No doping that was calculated gives the coefficient the carriers' own sign, so they have no power factor.", "The remaining notes are on the crystal's structure and ground state.", "Another structure of this formula, one built by analogy with a form of Cu₃As, in space group I-43d, lies 11 meV per atom below the crystal."]}, "run_times": {"this_property": ["r²SCAN+SOC single point with band energies, 15 runs (8 atoms, 420 k-points): from 16 s (bands at 12 k-points) to 28 s (bands at 86 k-points) on 16 vCPUs (AMD EPYC), summing to 6.0 min.", "Gaussian-process model of a hybrid's correction to the bands, 5 runs: 1 to 2 s each on 4 vCPUs (AMD EPYC), summing to 9 s.", "HSE06+SOC single point with band energies, 4 runs (8 atoms, 36 k-points, light settings): from 48 s (bands at 12 k-points) to 61 s (bands at 18 k-points) on 16 vCPUs (AMD EPYC), summing to 3.5 min.", "BoltzTraP2, band interpolation and Boltzmann transport (8 atoms, 8 bands, 847 irreducible k-points): 42 s on 4 vCPUs (AMD EPYC).", "BoltzTraP2, band interpolation and search for valleys (8 atoms, 8 bands, 847 irreducible k-points): 36 s on 4 vCPUs (AMD EPYC).", "Together these used 2.6 vCPU-hours."]}}